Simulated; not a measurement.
{"material": "amorphous SiO₂/largely crystalline HfO₂ with an oxide layer of 75% Sr and 25% Nd", "family": "dipole layers between amorphous silica and largely crystalline hafnia", "design": {"dopant": "Nd", "codopant": "Sr", "share": 75}, "added_cations_1e14_per_cm2": {"Nd": 1.81, "Sr": 5.44}, "method": "Learned potentials made this structure. NEP89 quenched the two films, and PET-MAD relaxed them, and then, with every mass set to 25 u, melted the middle of the stack at 5000 K, held it at 3200 K for 4.5 ps, cooled it to 1400 K in 9 ps and then to 100 K, and relaxed it. r²SCAN in our DFT code at 500 eV (PAW, Γ point, dipole correction) then relaxed it for up to 12 steps, towards 0.12 eV/Å. Atoms tagged 0 stayed where the potentials put them, and those tagged 2 moved as one body. The undoped stacks' and crystalline oxides' values were calculated beforehand in our DFT code, with the same PAW files. A threshold shift is the vacuum step of a blank, which is the same stack with a layer of HfO₂, less this stack's. The learned potential is poor for open 4f shells, so it melted La in place of Nd, and only the DFT relaxation tells the two apart. There Nd is trivalent, with its 4f electrons held in the core, so their levels are left out of the gap.", "check_against_measurements": "This method missed its check: for six elements, differences between mean shifts were 0.32 V off, where 0.25 was allowed and predicting no change gives 0.44. That supports a large change's direction, and not its size. The other quantities are unchecked. No measured shift was compared for Nd. Measured with Sr alone, in other stacks: the most negative of five caps of unknown dose (Kirsch et al., Applied Physics Letters, 2008), whose shifts were 0.25 to 0.6 V in size (Sivasubramani et al., VLSI Symposium 2007).", "limits": "There is no silicon channel, gate metal or fixed charge, and the layer was put at the interface by hand. The potentials have no explicit long-range electrostatics. PET-MAD's energies favour large dipoles more than r²SCAN's do, so it probably exaggerates differences between layers. The slab's free faces can set its gap. The melt's height is fixed by an assumed volume for each oxide, which the added thickness mostly repeats.", "note": "This is one small glass. Its step scatters from glass to glass by 0.6 to 1.2 V, depending on the layer, so only the mean of many is a prediction. A state's shares are as our DFT code divides it among the atoms, and another division would give other shares.", "caution": "Some of these results are doubtful; see the notes after them.", "zero_of_the_shifts": "The blank only adds HfO₂ to HfO₂, which should shift nothing, yet its vacuum step lies 0.26 ± 0.05 V from that of the stack with no layer, for an unknown cause. So the zero of these shifts is unsure by about that much, and those from the blank were mostly more negative than the measured ones.", "threshold_shift_of_all_cells_V": {"mean": -0.955, "standard_error": 0.083, "cells": 128, "mean_from_the_stack_with_no_layer": -0.69}, "r2SCAN": {"vacuum_step_hafnia_less_silica_eV": -0.326, "slab_gap_eV": 4.263, "highest_filled_state_shares": {"Si": 0.0, "O": 0.95, "Hf": 0.05, "Sr": 0.0, "Nd": 0.0}, "lowest_empty_state_shares": {"Si": 0.24, "O": 0.67, "Hf": 0.02, "Sr": 0.06, "Nd": 0.01}, "threshold_shift_V": -1.458, "largest_force_left_eV_per_angstrom": 0.116, "dopants": {"Nd": {"effective_coordination_number": 5.56, "oxygen_bond_angstrom": 2.406, "share_of_its_oxygens_on_Si": 0.75, "share_of_its_oxygens_on_Hf": 0.58}, "Sr": {"effective_coordination_number": 5.3, "oxygen_bond_angstrom": 2.536, "share_of_its_oxygens_on_Si": 0.43, "share_of_its_oxygens_on_Hf": 0.61}}, "Si_O_Si_bridges": 40, "oxygens_on_one_Si": 15, "O_O_bonds": 0}, "structure_from_the_learned_potentials": {"cell_angstrom": [10.5, 10.5, 29.0], "elements": "Si Si Si O O Si O Si O O O O O Si O Si O Si O O O Si O O Si O O O O O Si Si Si O Si Si O Si O O O O Si O Si O O O O O Si Si O O O Si Si O O O Si O O Si O O O O O O O O O O Hf O Hf Hf Hf O O Hf O O O O O O Hf Hf O Hf Hf O O Hf Hf O O Hf Hf Hf O O O Hf O Hf O Hf Hf O O O O O Hf O O Hf O O O O O O O O O O Hf O O O O O Hf O O Hf O O O Hf O Sr Sr O O O Nd O O Sr O Sr Nd O Sr Sr O", "tags": "01111111100001010101110111110010001100111110011111000000000100001001011121112222112112211221212212122121211122121112112211112121121122212122222111111111111111111", "positions_angstrom": [[6.223, 4.49, 6.489], [6.12, 3.808, 9.62], [8.548, 2.693, 10.796], [3.273, 3.221, 11.334], [7.64, 7.062, 10.75], [1.148, 5.654, 10.789], [1.038, 4.902, 9.359], [0.787, 9.467, 13.15], [0.387, 5.021, 12.014], [4.187, 0.811, 5.838], [7.568, 8.087, 5.94], [6.368, 3.982, 8.017], [7.666, 4.291, 5.741], [3.721, 7.543, 11.52], [9.73, 7.758, 7.421], [4.247, 1.889, 11.245], [4.166, 2.169, 8.032], [7.994, 8.697, 15.345], [9.373, 4.705, 7.675], [8.834, 2.45, 12.33], [4.36, 1.227, 12.688], [3.394, 0.513, 13.856], [4.89, 8.663, 6.293], [9.233, 7.858, 16.051], [5.646, 4.5, 14.304], [7.523, 3.916, 10.412], [6.671, 9.505, 10.472], [7.045, 5.334, 14.127], [3.679, 10.112, 8.132], [10.27, 10.38, 7.148], [7.355, 10.471, 9.344], [9.988, 9.17, 8.162], [6.169, 7.696, 6.749], [6.127, 0.39, 8.314], [6.489, 7.879, 10.026], [4.054, 4.653, 11.453], [9.416, 6.224, 5.391], [9.2, 7.764, 5.886], [9.835, 3.102, 9.932], [2.887, 5.882, 11.214], [10.375, 0.045, 13.905], [0.367, 9.553, 11.475], [1.161, 8.644, 10.364], [8.571, 9.499, 8.839], [10.389, 3.931, 8.688], [5.019, 7.489, 10.6], [8.022, 1.23, 10.135], [5.561, 2.405, 10.354], [0.461, 7.906, 13.544], [2.566, 1.64, 14.657], [9.216, 4.729, 6.045], [3.746, 9.859, 6.512], [6.428, 7.874, 8.372], [5.076, 3.48, 5.883], [2.205, 9.547, 5.971], [0.645, 10.102, 5.815], [0.906, 2.618, 6.146], [0.977, 9.071, 8.782], [0.717, 1.18, 5.343], [5.023, 4.866, 10.17], [3.995, 2.358, 6.412], [5.842, 6.102, 6.45], [2.51, 2.918, 6.02], [4.596, 0.791, 8.794], [3.861, 0.703, 10.244], [0.59, 2.769, 7.766], [10.373, 3.712, 5.469], [2.706, 8.522, 10.76], [10.183, 8.895, 5.12], [4.401, 10.235, 14.856], [8.059, 8.577, 13.733], [0.549, 7.143, 10.556], [9.774, 4.741, 22.058], [8.019, 0.632, 20.152], [1.115, 4.306, 17.107], [3.076, 3.807, 17.472], [1.025, 0.606, 22.351], [6.274, 8.514, 23.448], [2.77, 3.267, 23.45], [6.274, 9.988, 22.058], [3.557, 6.634, 17.658], [7.398, 4.772, 18.881], [6.273, 2.015, 21.865], [0.075, 2.989, 16.08], [4.366, 5.973, 20.243], [4.522, 1.971, 23.823], [1.023, 1.976, 23.823], [4.498, 0.934, 20.178], [6.309, 1.834, 19.669], [9.773, 3.269, 23.45], [2.775, 9.991, 22.064], [9.928, 6.859, 19.249], [6.27, 3.266, 23.45], [7.974, 10.144, 16.064], [1.024, 7.224, 23.824], [9.776, 8.518, 23.452], [8.092, 10.079, 18.25], [2.774, 2.018, 21.864], [6.758, 7.692, 15.803], [4.523, 0.604, 22.35], [4.521, 5.852, 22.343], [9.93, 1.982, 19.653], [6.276, 7.264, 21.861], [8.129, 3.096, 19.62], [8.019, 1.971, 23.821], [2.736, 10.221, 19.547], [0.598, 3.415, 18.944], [4.703, 5.053, 17.412], [8.024, 7.221, 23.817], [1.023, 5.857, 22.347], [5.815, 7.599, 19.82], [1.019, 4.418, 23.876], [9.592, 1.01, 17.965], [1.095, 5.986, 20.223], [4.074, 8.587, 19.789], [4.522, 4.412, 23.871], [0.611, 7.032, 15.546], [0.736, 6.334, 17.636], [9.779, 2.02, 21.866], [2.774, 8.516, 23.45], [1.102, 0.838, 20.232], [6.961, 4.386, 16.858], [1.918, 8.472, 15.814], [6.625, 1.212, 17.834], [8.022, 4.413, 23.872], [8.069, 6.158, 20.208], [9.776, 9.99, 22.063], [9.3, 8.612, 18.807], [9.492, 5.666, 14.806], [6.272, 4.738, 22.058], [2.686, 7.048, 19.478], [8.898, 5.654, 17.846], [4.525, 7.219, 23.816], [2.772, 7.268, 21.863], [9.784, 7.27, 21.864], [1.539, 8.632, 19.284], [8.022, 5.853, 22.345], [2.802, 0.531, 17.831], [2.77, 4.74, 22.061], [8.023, 0.602, 22.35], [4.526, 9.661, 23.875], [8.022, 9.662, 23.876], [1.026, 9.666, 23.88], [7.922, 5.991, 15.985], [5.498, 3.623, 18.971], [2.932, 3.282, 19.892], [0.789, 3.364, 13.815], [4.783, 5.38, 15.431], [1.601, 5.304, 15.353], [3.937, 7.553, 13.061], [8.856, 6.47, 12.635], [4.795, 4.687, 12.857], [6.111, 6.309, 18.305], [0.912, 0.344, 16.3], [6.53, 9.069, 18.842], [4.48, 1.628, 16.462], [4.098, 7.937, 15.359], [2.354, 9.941, 13.171], [8.366, 0.059, 12.491], [8.089, 2.27, 16.066], [5.832, 2.986, 14.773]]}, "structure_after_r2SCAN": {"cell_angstrom": [10.5, 10.5, 29.0], "elements": "Si Si Si O O Si O Si O O O O O Si O Si O Si O O O Si O O Si O O O O O Si Si Si O Si Si O Si O O O O Si O Si O O O O O Si Si O O O Si Si O O O Si O O Si O O O O O O O O O O Hf O Hf Hf Hf O O Hf O O O O O O Hf Hf O Hf Hf O O Hf Hf O O Hf Hf Hf O O O Hf O Hf O Hf Hf O O O O O Hf O O Hf O O O O O O O O O O Hf O O O O O Hf O O Hf O O O Hf O Sr Sr O O O Nd O O Sr O Sr Nd O Sr Sr O", "tags": "01111111100001010101110111110010001100111110011111000000000100001001011121112222112112211221212212122121211122121112112211112121121122212122222111111111111111111", "positions_angstrom": [[6.223, 4.49, 6.489], [6.103, 3.854, 9.608], [8.515, 2.745, 10.776], [3.221, 3.269, 11.251], [7.635, 7.042, 10.684], [1.108, 5.716, 10.733], [1.026, 4.931, 9.32], [0.748, 9.577, 13.023], [0.311, 5.093, 11.935], [4.187, 0.811, 5.838], [7.568, 8.087, 5.94], [6.368, 3.982, 8.017], [7.666, 4.291, 5.741], [3.698, 7.595, 11.482], [9.73, 7.758, 7.421], [4.227, 1.954, 11.211], [4.166, 2.169, 8.032], [7.931, 8.841, 15.13], [9.373, 4.705, 7.675], [8.794, 2.546, 12.317], [4.363, 1.301, 12.647], [3.344, 0.574, 13.753], [4.89, 8.663, 6.293], [9.169, 8.016, 15.831], [5.639, 4.678, 14.093], [7.509, 3.976, 10.386], [6.674, 9.509, 10.465], [7.035, 5.506, 13.902], [3.679, 10.112, 8.132], [10.27, 10.38, 7.148], [7.358, 10.478, 9.345], [9.988, 9.17, 8.162], [6.169, 7.696, 6.749], [6.127, 0.39, 8.314], [6.484, 7.885, 10.021], [3.987, 4.712, 11.31], [9.416, 6.224, 5.391], [9.2, 7.764, 5.886], [9.821, 3.103, 9.918], [2.829, 5.939, 11.12], [10.346, 0.154, 13.781], [0.339, 9.665, 11.364], [1.149, 8.69, 10.347], [8.571, 9.499, 8.839], [10.389, 3.931, 8.688], [5.005, 7.502, 10.582], [7.99, 1.265, 10.13], [5.552, 2.471, 10.362], [0.398, 8.009, 13.355], [2.51, 1.722, 14.509], [9.216, 4.729, 6.045], [3.746, 9.859, 6.512], [6.428, 7.874, 8.372], [5.076, 3.48, 5.883], [2.205, 9.547, 5.971], [0.645, 10.102, 5.815], [0.906, 2.618, 6.146], [0.977, 9.071, 8.782], [0.717, 1.18, 5.343], [4.945, 4.903, 10.019], [3.995, 2.358, 6.412], [5.842, 6.102, 6.45], [2.51, 2.918, 6.02], [4.596, 0.791, 8.794], [3.866, 0.739, 10.236], [0.59, 2.769, 7.766], [10.373, 3.712, 5.469], [2.695, 8.564, 10.708], [10.183, 8.895, 5.12], [4.339, 10.312, 14.766], [8.027, 8.619, 13.527], [0.508, 7.2, 10.519], [9.696, 5.004, 21.776], [7.94, 0.842, 19.871], [1.06, 4.482, 16.849], [3.021, 4.004, 17.206], [0.947, 0.869, 22.069], [6.196, 8.777, 23.166], [2.692, 3.531, 23.169], [6.196, 10.251, 21.777], [3.519, 6.836, 17.369], [7.342, 4.994, 18.656], [6.195, 2.279, 21.584], [0.047, 3.136, 15.851], [4.288, 6.212, 19.949], [4.444, 2.234, 23.542], [0.946, 2.239, 23.542], [4.427, 1.174, 19.903], [6.242, 2.062, 19.405], [9.695, 3.533, 23.169], [2.697, 10.254, 21.783], [9.859, 7.103, 18.999], [6.192, 3.53, 23.168], [7.915, 10.332, 15.755], [0.946, 7.487, 23.542], [9.699, 8.782, 23.17], [8.009, 10.31, 17.974], [2.696, 2.281, 21.583], [6.669, 7.892, 15.603], [4.445, 0.867, 22.068], [4.443, 6.116, 22.062], [9.853, 2.204, 19.385], [6.199, 7.528, 21.58], [8.056, 3.323, 19.403], [7.941, 2.234, 23.54], [2.67, 10.437, 19.31], [0.526, 3.629, 18.69], [4.665, 5.231, 17.171], [7.946, 7.484, 23.535], [0.945, 6.121, 22.066], [5.76, 7.815, 19.532], [0.942, 4.681, 23.595], [9.495, 1.25, 17.692], [1.026, 6.23, 19.956], [4.011, 8.811, 19.492], [4.444, 4.676, 23.59], [0.582, 7.184, 15.359], [0.695, 6.531, 17.402], [9.702, 2.284, 21.585], [2.696, 8.78, 23.168], [1.019, 1.07, 19.956], [6.9, 4.57, 16.646], [1.873, 8.637, 15.578], [6.568, 1.439, 17.57], [7.944, 4.677, 23.591], [7.967, 6.446, 19.937], [9.698, 10.254, 21.782], [9.229, 8.844, 18.505], [9.452, 5.788, 14.684], [6.195, 5.001, 21.776], [2.612, 7.281, 19.183], [8.849, 5.844, 17.631], [4.447, 7.482, 23.535], [2.694, 7.531, 21.582], [9.706, 7.533, 21.583], [1.458, 8.86, 19.005], [7.944, 6.116, 22.064], [2.741, 0.747, 17.604], [2.692, 5.004, 21.78], [7.945, 0.866, 22.069], [4.448, 9.924, 23.593], [7.944, 9.926, 23.594], [0.948, 9.93, 23.599], [7.856, 6.176, 15.787], [5.429, 3.842, 18.726], [2.863, 3.53, 19.626], [0.79, 3.391, 13.621], [4.776, 5.571, 15.201], [1.569, 5.466, 15.114], [3.861, 7.6, 13.019], [8.897, 6.583, 12.538], [4.777, 4.816, 12.671], [6.057, 6.514, 18.035], [0.839, 0.475, 16.137], [6.447, 9.278, 18.524], [4.426, 1.814, 16.26], [4.065, 8.053, 15.237], [2.317, 10.04, 13.012], [8.27, 0.19, 12.509], [8.044, 2.504, 15.791], [5.811, 3.165, 14.564]]}, "notes_on_the_results": {"known_limit": "Where our DFT code holds a lanthanide's 4f shell in the core, it uses pslibrary's PAW files with an added f projector. That projector was set by agreement with VASP, so a repeat in VASP isn't wholly independent. "}, "run_times": ["melt and quench of 2 cells with the learned potential PET-MAD, 64 runs (161 atoms): 1,930 to 5,712 s each on 4 vCPUs (AMD EPYC, Intel Xeon).", "r²SCAN relaxation in our DFT code, 128 runs (161 atoms): 146 to 1,354 s each on 16 vCPUs (AMD EPYC, Intel Xeon).", "HSE06 single point in our DFT code, 4 runs (161 atoms): 535 to 1,103 s each on 16 vCPUs (AMD EPYC, Intel Xeon)."]}